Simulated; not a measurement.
{"formula": "TlCdUCl6", "space_group": "P-31c", "property": "magnetic ordering temperature, exchange couplings and magnons", "method": {"name": "r²SCAN+U (U = 1 eV on uranium) fit to collinear orders' energies, with a classical Monte Carlo", "program": "The DFT code and UppASD 6.0.2", "known_error": "Our tests had too few crystals with such spins to give its error."}, "notes": ["These values belong to the calculated collinear order, which may well not be the real one, and another order would have others.", "The couplings are from the energies of collinear orders, with the relaxed crystal held. 9 runs were made, in cells of up to 36 atoms. The k-meshes have 8 to 32 points.", "The Curie–Weiss temperature is much rougher than an ordering temperature, and can have the wrong sign where couplings compete.", "With the same couplings, quantum spins S would have mean-field and Curie–Weiss temperatures (S + 1)/S times as large as these classical ones.", "With a U the couplings and magnons may still be too strong. Classical spins order too low, which can hide that in the temperature.", "The remaining notes are on the crystal's structure and ground state.", "The ground state's moments on uranium are the spins alone, without the orbital moments that spin–orbit coupling brings. The real moments on uranium, and their order, may be quite different, or they may vanish.", "In our tests on UO₂, CeO₂ and CeF₃, the gap in r²SCAN+U was about 1 to 3 eV too narrow (against the measured gaps in Chen and Kaltsoyannis, J. Phys. Chem. C 126, 11426, 2022; Lukens et al., Chemical Science, 2023; and Itoh et al., Journal of Luminescence, 2009).", "With spin–orbit coupling a gap in r²SCAN+U is usually too narrow, so it needn't be nearer the real one than the gap without.", "r²SCAN+U can choose the wrong magnetic order, or give one to a crystal that really has none."], "caution": "Some of these results are doubtful; see the notes after them.", "values": {"curie_temperature_K": null}, "structure": {"cell": {"a": 7.071, "c": 13.655}, "sites": [["Tl", "2b", 0, 0, 0], ["Cd", "2c", "1/3", "2/3", 0.25], ["U", "2d", "2/3", "1/3", 0.25], ["Cl", "12i", 0.0142, 0.3767, 0.1377]], "relaxed_in": "r²SCAN+U (U = 1 eV on uranium)", "starting_structure": "a calculated one from the Alexandria database"}, "ground_state": {"method": "r²SCAN+U", "program": "dft", "energy_above_hull_meV_per_atom": 53, "magnetic_order": "ferromagnetic", "kind_of_order_is_decided_in_this_method": false}, "notes_on_the_results": {"notes": ["The fit is too poor for any of the figures below to be given as a value. Such a misfit comes from couplings of more than two spins, from orbitals that are filled differently in different orders, or from longer couplings than could be fitted.", "They are fitted to E = −Σ J e·e over pairs of unit vectors, so a positive J favours parallel spins. There are 2 couplings, out to 8.0 Å, which take in those of longer bonds. Of the couplings, 1 is too small to tell from none, and taken as none. The fit misses the energies by 0.02 meV per spin, where those energies span 0.19 meV per spin. The spins are U 3.0 μB, by the orders' net moments. Spin–orbit coupling is left out, and the functional describes the f moments of U badly, so what follows may be far from the truth.", "The chief couplings in meV, each with the first atom's number of such neighbours: U–U +0.04 (6 at 7.07 Å).", "All of one atom's couplings add up to: U +0.24 meV.", "In the model this order is stable against every small turn, so no spiral, canting or other order lies lower.", "In a classical Monte Carlo (UppASD) it orders at 0.47 K, against 0.94 K in mean field. In one direction its order has next to no stiffness, since its layers or chains are hardly coupled or since couplings cancel, and a lone layer or chain of such spins never quite orders. So the Monte Carlo's figure is only an estimate: the temperature at which the order spreads across the finite sample that was simulated, or across one of its layers. Whether and where the real crystal orders would depend on its anisotropy and on quantum fluctuations, which are left out. The Curie–Weiss temperature is +0.94 K for these classical spins.", "Magnons, by UppASD's linear spin-wave theory without anisotropy: their band is 0.24 meV wide, and some spins twist almost freely, at least in one direction, so no stiffness is given for the long waves.", "The remaining notes are on the crystal's structure and ground state.", "The magnetic order is undecided, since the lowest states are too close to rank with confidence. The spins lie 7.1 Å or more apart and hardly couple, so they would be paramagnetic at all but the lowest temperatures.", "The gap depends on the order: in r²SCAN+U and on the same k-points, another state, with opposed spins and no net moment, has a gap that is 0.06 eV wider."]}, "run_times": {"this_property": ["r²SCAN+U single point, 2 runs (18 atoms, 32 k-points, spin-polarised): 2.0 to 2.3 min each on 4 vCPUs (Intel Xeon).", "r²SCAN+U single point, 7 runs (36 atoms, spin-polarised): from 31 s (16 k-points) to 1.8 min (12 k-points) on 16 vCPUs (Intel Xeon), summing to 7.4 min.", "UppASD, classical Heisenberg Monte Carlo temperature scan with the model's ground state and spin waves (2 spins and 6 couplings per cell, supercells of some thousands of spins): 52 s on 16 vCPUs (AMD EPYC).", "Together these used 2.5 vCPU-hours."]}}